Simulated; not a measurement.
{"formula": "MgZrAgSn", "space_group": "Pmmm", "property": "relaxed structure and formation energy", "method": {"name": "r²SCAN", "program": "dft", "known_error": "On alloys and other crystals with few anions or none in our tests, it missed measured formation enthalpies by 0.05 eV per atom and volumes by 1.5% on average. Its competing phases and elements may have used any of our builds. Put on one zero, their energies agreed within 0.13 meV per atom in nine of ten, but about one magnetic run in fifty ended in another state."}, "notes": ["A learned potential took the relaxation's first steps, and DFT finished it. No distortion of lower symmetry was looked for, except any that an order of spins or orbitals brings, so the crystal may be unstable against one.", "The values with spin–orbit coupling rest on a further run, with no atom moved. All the others leave it out.", "The hull is built from a list of measured and predicted phases of these elements, in the same method. Most of those were relaxed by a learned potential and then loosely by DFT, which in a few left the potential's cell as it was.", "In our tests the cohesive energies of 22 transition metals missed by 0.4 eV per atom on average, and a compound carries its elements' errors in proportion.", "The states at the Fermi level are averaged over about 0.1 eV.", "Our list of phases has no other structure of this formula, so none was compared.", "r²SCAN puts grey tin, the reference for Sn, about 0.1 eV per atom too far below white tin, the metal (against the real difference in Mehl et al., arXiv:2010.07168). So a metal's formation energy can be about 0.1 eV too high for each Sn atom, as our fit to measured intermetallics also finds, with a wide scatter. That changes its energy above the hull only where elemental Sn is a competing phase."], "structure": {"cell": {"a": 4.152, "b": 4.238, "c": 4.649}, "sites": [["Mg", "1a", 0, 0, 0], ["Zr", "1g", 0, 0.5, 0.5], ["Ag", "1f", 0.5, 0.5, 0], ["Sn", "1d", 0.5, 0, 0.5]], "relaxed_in": "r²SCAN", "before_relaxation": {"source": "a calculated one from the Alexandria database", "space_group": "Pmmm", "cell": {"a": 4.184, "b": 4.246, "c": 4.669}, "sites": [["Mg", "1a", 0, 0, 0], ["Zr", "1g", 0, 0.5, 0.5], ["Ag", "1f", 0.5, 0.5, 0], ["Sn", "1d", 0.5, 0, 0.5]]}}, "values": {"formation_energy_eV_per_atom": -0.315, "energy_above_hull_meV_per_atom": 88, "cohesive_energy_eV_per_atom": 3.7, "band_gap_eV": 0.0, "states_at_fermi_level_per_eV_per_atom": 0.37, "unenhanced_sommerfeld_coefficient_mJ_per_K2_per_mol_of_atoms": 0.88, "density_g_per_cm3": 6.94, "volume_Å3_per_atom": 20.45, "magnetic_order": "none", "formation_energy_with_spin_orbit_eV_per_atom": -0.316, "band_gap_with_spin_orbit_eV": 0.0, "states_at_fermi_level_with_spin_orbit_per_eV_per_atom": 0.37, "dimensions_of_bonding": 3, "is_polar": false, "nearest_neighbours_Å": {"Mg–Ag": 2.97, "Zr–Sn": 2.97}, "neighbours": {"Mg": "4 Ag at 2.97 Å, 4 Sn at 3.12 Å and 4 Zr at 3.15 Å [cuboctahedron]", "Zr": "4 Sn at 2.97 Å, 4 Ag at 3.12 Å and 4 Mg at 3.15 Å", "Ag": "4 Mg at 2.97 Å, 4 Zr at 3.12 Å and 4 Sn at 3.15 Å [cuboctahedron]", "Sn": "4 Zr at 2.97 Å, 4 Mg at 3.12 Å and 4 Ag at 3.15 Å [cuboctahedron]"}, "lowest_mixture_of_other_formulas": [{"formula": "MgAg", "space_group": "Pm-3m", "share_of_atoms": 0.5, "formation_energy_eV_per_atom": -0.211, "structure_is_from": "the Materials Project"}, {"formula": "Zr5Sn4", "space_group": "P6_3/mcm", "share_of_atoms": 0.375, "formation_energy_eV_per_atom": -0.65, "structure_is_from": "the Materials Project"}, {"formula": "ZrSn2", "space_group": "Fddd", "share_of_atoms": 0.125, "formation_energy_eV_per_atom": -0.434, "structure_is_from": "the Materials Project"}], "energy_above_that_mixture_meV_per_atom": 88}, "notes_on_the_results": {"notes": ["The formation energy is relative to hcp Mg, ω-Zr (lower in r²SCAN than its usual form), fcc Ag and grey Sn.", "No lower state came from starting with parallel or opposed spins."]}, "run_times": {"relaxation_and_ground_state": ["The learned potential PET-MAD, first guess at the structure, which DFT may not use (4 atoms): 16 s on 4 vCPUs (AMD EPYC).", "r²SCAN single point, 10 runs: from 5 s (4 atoms, 432 k-points, light settings) to 33 s (4 atoms, 360 k-points, spin-polarised, light settings) on 4 vCPUs, summing to 2.9 min.", "r²SCAN relaxation (4 atoms, 490 k-points, 5 steps): 37 s on 4 vCPUs (Intel Xeon).", "r²SCAN relaxation (4 atoms, 2,420 k-points, 4 steps): 19 s on 16 vCPUs (Intel Xeon).", "r²SCAN single point with band energies (4 atoms, 560 k-points, bands at 426 k-points): 40 s on 4 vCPUs (Intel Xeon).", "r²SCAN single point with density of states (4 atoms, 2,000 k-points): 15 s on 4 vCPUs (AMD EPYC).", "r²SCAN+SOC single point with density of states (4 atoms, 2,000 k-points): 22 s on 16 vCPUs (AMD EPYC).", "Together these used 30 vCPU-minutes."]}}